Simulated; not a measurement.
{"formula": "NbSbF10", "space_group": "P-1", "property": "Seebeck coefficient against doping and temperature", "of": {"carriers": "holes"}, "method": {"name": "Boltzmann equation at a constant relaxation time, on r²SCAN's bands with spin–orbit coupling and without rVV10", "program": "The DFT code and BoltzTraP2 26.3.1", "known_error": "In our only tests with gaps over 1 eV in r²SCAN, on three oxides and TiCoSb, whose gaps reach 2.2 eV, it fell short of all 14 measured coefficients, typically by a third. Our checks add no k-points between the lines that a note describes, so a value can occasionally be off by several times what they show, above all where many bands cross near an edge, as in a supercell."}, "notes": ["Each mass is that of one parabolic band with as many holes and the same conductivity or Seebeck coefficient.", "The values without an axis are for grains of all orientations side by side. In so low a symmetry the axes are the conductivity's principal ones, which are found anew at each doping and temperature.", "While one sign of carrier conducts, the coefficient depends on how the relaxation time changes with energy, and not on its length. The second set of values has scattering in proportion to the density of states, which in doped crystals missed measurements by more, nearly always falling short, and sometimes had the wrong sign.", "Doping only moves the Fermi level in the static crystal's bands, which is crude at 10²¹ per cm³. Phonon drag and polarons are left out, and whether the crystal can be so doped or so heated isn't calculated.", "The remaining notes are on the crystal's structure and ground state.", "The gap of a halide in r²SCAN+rVV10 is typically 25 to 35% too narrow, by our tests."], "caution": "Some of these results are doubtful; see the notes after them.", "values": {"net_doping_per_cm3": [1e+18, 1e+19, 1e+20, 1e+21], "seebeck_coefficient_microvolt_per_K": {"300 K": [779, 581, 382, 183], "600 K": [849, 650, 452, 255], "900 K": [895, 696, 498, 301]}, "seebeck_coefficient_with_scattering_by_density_of_states_microvolt_per_K": {"300 K": [753, 554, 356, 160], "600 K": [844, 645, 447, 253], "900 K": [901, 703, 504, 309]}, "seebeck_coefficient_by_axis_microvolt_per_K": {"best conducting": {"300 K": [771, 573, 374, 174], "600 K": [836, 637, 439, 241], "900 K": [890, 692, 494, 298]}, "second": {"300 K": [771, 572, 374, 173], "600 K": [830, 632, 433, 237], "900 K": [919, 721, 523, 327]}, "third": {"300 K": [842, 643, 445, 248], "600 K": [907, 709, 510, 310], "900 K": [874, 676, 476, 273]}}, "conductivity_over_relaxation_time_1e18_per_ohm_m_s": {"300 K": [0.00083, 0.0083, 0.082, 0.72], "600 K": [0.00042, 0.0042, 0.042, 0.39], "900 K": [0.00031, 0.0031, 0.031, 0.3]}, "conductivity_over_relaxation_time_by_axis_1e18_per_ohm_m_s": {"best conducting": {"300 K": [0.0014, 0.014, 0.14, 1.2], "600 K": [0.00066, 0.0066, 0.066, 0.6], "900 K": [0.00047, 0.0046, 0.046, 0.44]}, "second": {"300 K": [0.00077, 0.0077, 0.076, 0.65], "600 K": [0.00035, 0.0035, 0.035, 0.32], "900 K": [0.00026, 0.0026, 0.026, 0.25]}, "third": {"300 K": [0.0003, 0.003, 0.03, 0.29], "600 K": [0.00026, 0.0026, 0.026, 0.25], "900 K": [0.00021, 0.0021, 0.021, 0.2]}}, "fermi_level_below_the_valence_band_top_eV": {"300 K": [-0.2, -0.14, -0.08, -0.01], "600 K": [-0.44, -0.32, -0.2, -0.08], "900 K": [-0.7, -0.52, -0.34, -0.16]}, "conductivity_mass_in_electron_masses": {"300 K": [34, 34, 34, 39], "600 K": [67, 67, 67, 72], "900 K": [91, 91, 91, 95]}, "seebeck_mass_in_electron_masses": {"300 K": [9.2, 9.1, 9.1, 8.3], "600 K": [7.8, 7.8, 7.8, 7.6], "900 K": [7.4, 7.4, 7.4, 7.4]}, "highest_power_factor_over_relaxation_time_1e10_W_per_m_K2_s": {"300 K": 2.4, "600 K": 2.5, "900 K": 2.7}, "doping_at_that_power_factor_per_cm3": {"300 K": 8e+20, "600 K": 1e+21, "900 K": 1e+21}, "seebeck_coefficient_at_that_power_factor_microvolt_per_K": {"300 K": 200, "600 K": 255, "900 K": 301}, "gap_of_these_bands_eV": 5.45}, "structure": {"cell": {"a": 5.526, "b": 7.082, "c": 9.167, "alpha": 87.46, "beta": 74.67, "gamma": 79.64}, "sites": [["Nb", "2i", 0.1698, 0.3587, 0.2123], ["Sb", "2i", 0.4712, 0.2316, 0.6876], ["F", "2i", -0.0309, 0.8172, 0.8606], ["F", "2i", 0.0438, 0.3345, 0.4171], ["F", "2i", 0.2099, 0.4644, 0.7411], ["F", "2i", 0.2018, 0.5356, 0.0567], ["F", "2i", 0.2139, 0.0955, 0.6862], ["F", "2i", 0.258, 0.975, 0.3566], ["F", "2i", 0.2931, 0.5946, 0.3039], ["F", "2i", 0.4352, 0.197, 0.8955], ["F", "2i", 0.4837, 0.7017, 0.5154], ["F", "2i", 0.501, 0.2432, 0.1794]], "relaxed_in": "r²SCAN+rVV10", "starting_structure": "a measured one from the Crystallography Open Database"}, "ground_state": {"method": "r²SCAN+rVV10", "program": "dft", "energy_above_hull_meV_per_atom": 0, "magnetic_order": "none"}, "notes_on_the_results": {"notes": ["The holes are so heavy that they may hop rather than move in bands, which the calculation assumes.", "The bands have a gap of 5.45 eV, against a gap of 5.46 eV without spin–orbit coupling.", "Within 0.3 eV of their top, the valence bands have maxima at Γ (one valley), at the zone-boundary point k = (0, 0, 0.5) (one valley, 0.05 eV lower), at the zone-boundary point k = (0.5, 0.5, 0) (one valley, 0.10 eV lower), at the zone-boundary point k = (0, 0.5, 0) (one valley, 0.14 eV lower) and further off at other points. Here k is in the reciprocal axes of the conventional cell. Valleys with a barrier of under 15 meV between them count as one. Where two bands cross, the interpolation can make the crossing look like a valley.", "The sums count the calculated bands' states within 1.2 eV of the band edges, with BoltzTraP2's limit on the Fermi function's argument (fd._FD_XMAX) set to 60. For the second set, our script finds the mean squared velocity at each energy in bins of 0.005 meV, on up to eight randomly shifted k-meshes.", "BoltzTraP2 interpolated the bands from 281 k-points that symmetry leaves distinct, and misses further points near the edges by about 1 meV. The crystal's lattice planes lie up to 8.8 Å apart, so each k-point near a band edge was put on a line of 16 across the zone, at right angles to those planes. As a check, the sums were repeated with lines of half as many, and with a Fourier series that is smoother from one line to the next, each time with other random shifts. That changes the given tables of Seebeck coefficients and conductivities by 2% or less, with a coefficient's size taken as at least 86 μV/K and at most 500.", "The highest power factor is sought among the dopings of 10¹⁷ to 10²¹ per cm³ that give the coefficient the carriers' own sign, and leave the Fermi level within 0.5 eV of the gap. At 600 and 900 K it is still rising at one of those limits.", "The remaining notes are on the crystal's structure and ground state.", "The crystal's relaxation moved far from the starting structure.", "Its volume ends 10% smaller than in the measured structure from which it began. The calculation leaves out thermal and zero-point expansion."]}, "run_times": {"this_property": ["r²SCAN single point (24 atoms, 32 k-points): 12 s on 4 vCPUs (AMD EPYC).", "r²SCAN single point (24 atoms, 140 k-points): 16 s on 16 vCPUs (AMD EPYC).", "r²SCAN single point with band energies, 2 runs (24 atoms, 32 k-points): 7 s (bands at 7 k-points) and 14 s (bands at 130 k-points) on 16 vCPUs (AMD EPYC).", "r²SCAN+SOC single point with band energies, 2 runs (24 atoms, 32 k-points): 32 s (bands at 28 k-points) and 46 s (bands at 71 k-points) on 16 vCPUs (AMD EPYC).", "r²SCAN+SOC single point with band energies, 2 runs (24 atoms, 32 k-points, bands at 108 k-points): 64 to 78 s each on 16 vCPUs (Intel Xeon).", "BoltzTraP2, band interpolation and Boltzmann transport, 3 runs (24 atoms, 33 bands): from 20 s (141 irreducible k-points) to 32 s (281 irreducible k-points) on 4 vCPUs (AMD EPYC), summing to 82 s.", "BoltzTraP2, band interpolation and search for valleys (24 atoms, 33 bands, 71 irreducible k-points): 2 s on 4 vCPUs (AMD EPYC).", "Together these used 75 vCPU-minutes."]}}